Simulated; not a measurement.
{"formula": "Y2AuSi2", "space_group": "P4/mbm", "property": "Mössbauer parameters", "of": {"nucleus": "197Au"}, "method": {"name": "r²SCAN", "program": "dft", "known_error": "Those of linear gold(I) were 11 to 38% too small, and those of square-planar gold(III) up to 1.9 mm/s off, most of all where the measured one is near zero."}, "notes": ["Spin–orbit coupling is left out, which can move the gradients at and beside Au. In our tests it moved some heavy elements' by next to nothing, and Bi's in Bi₂Se₃ by over half."], "values": {"sites": {"Au": {"isomer_shift_mm_per_s": null, "quadrupole_splitting_mm_per_s": -0.32, "Vzz_1e21_V_per_m2": -2.98, "asymmetry": 0, "Vzz_axis": "along c"}}}, "structure": {"cell": {"a": 6.858, "c": 4.319}, "sites": [["Y", "4g", 0.1752, 0.6752, 0], ["Au", "2b", 0, 0, 0.5], ["Si", "4h", 0.3767, 0.8767, 0.5]], "relaxed_in": "r²SCAN", "starting_structure": "a calculated one from the Alexandria database"}, "ground_state": {"method": "r²SCAN", "program": "dft", "energy_above_hull_meV_per_atom": 67, "magnetic_order": "none"}, "notes_on_the_results": {"notes": ["The parameters are for atoms at rest. Velocities are for the γ ray of 77.3 keV. The splitting has the sign of eQVzz, for the ground level's tabulated quadrupole moment Q of +547 mb (Stone, IAEA, INDC(NDS)-0833, 2021).", "At Au the isomer shift comes out as +2.10 mm/s.", "By Löwdin's projections in the DFT code, Au's d orbitals hold 9.55 electrons, and dxy + dx²−y² − (dxz + dyz)/2 − dz² is −0.06, with z along the axis of Vzz. These counts move charge from anions to cations, so they compare only between sites with like neighbours, and to about 0.03 electron. A positive imbalance makes Vzz more positive, but uneven p orbitals, which aren't counted, often outweigh it.", "The isomer shift is against a source in Pt, from the density at the nucleus by a straight line that is fitted to the measured shifts of 12 sites. It misses those by nearly a fifth of their range, so the shift isn't given as a value.", "The remaining notes are on the crystal's structure and ground state.", "Another structure of this formula, one from Alexandria in space group C2/m, lies 24 meV per atom below the crystal."]}, "run_times": {"this_property": ["r²SCAN single point with electric field gradients (10 atoms, 1,944 k-points): 1.8 min on 4 vCPUs (Intel Xeon).", "r²SCAN single point with electric field gradients on a coarser k-mesh as a check (10 atoms, 900 k-points): 38 s on 4 vCPUs (Intel Xeon).", "r²SCAN single point (10 atoms, 400 k-points): 17 s on 4 vCPUs (AMD EPYC).", "Together these used 11 vCPU-minutes."]}}